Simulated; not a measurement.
{"formula": "InSnSb", "space_group": "P3m1", "property": "phonon-limited electrical resistivity", "method": {"name": "Harmonic phonons and their coupling to the electrons by linear response in r²SCAN, without spin–orbit coupling, and then the Boltzmann equation, whose result our own script scales to the converged plasma energy", "program": "dft", "known_error": "In our tests it gave 0.35 to 1.6 times the measured resistivities of 37 compounds, and typically 0.85 times."}, "notes": ["The mesh of phonons stands for a supercell 13 Å wide. The electrons' smearing of 0.4 eV, with which the phonons were calculated, can hide a weak charge-density wave. For the sums over the Fermi surface, the phonons and their coupling were interpolated onto a much denser mesh.", "The resistivity that is given without an axis is the inverse of the conductivity's mean over directions, the mean free path is a mean too, and the plasma energy a root mean square.", "In our tests on 20 superconductors, λ in r²SCAN was typically 1.5 times the value inferred from experiment."], "caution": "Some of these results are doubtful; see the notes after them.", "values": {"resistivity_300K_microohm_cm": 20, "resistivity_by_axis_300K_microohm_cm": {"a": 21, "c": 18}, "resistivity_rise_300K_percent_per_K": 0.34, "resistivity_77K_microohm_cm": 4.4, "resistivity_of_8nm_wire_along_best_of_three_axes_300K_microohm_cm": 39, "current_weighted_mean_free_path_300K_nm": 8.4, "drude_lifetime_300K_fs": 6.7, "electronic_thermal_conductivity_by_wiedemann_franz_300K_W_per_m_K": 37, "plasma_energy_eV": 6.0, "plasma_energy_by_axis_eV": {"a": 5.9, "c": 6.4}, "root_mean_square_fermi_speed_1e6_m_per_s": 1.08, "states_of_both_spins_at_fermi_level_per_eV_per_atom": 0.35, "electron_phonon_coupling_lambda": 0.65, "transport_electron_phonon_coupling": 0.62, "phonon_energy_below_which_half_of_the_transport_coupling_lies_meV": 9.2, "phonon_energy_below_which_half_of_the_resistivity_at_77K_lies_meV": 7.9}, "structure": {"cell": {"a": 4.281, "c": 5.438}, "sites": [["In", "1a", 0, 0, 0], ["Sn", "1b", "1/3", "2/3", 0.3588], ["Sb", "1c", "2/3", "1/3", 0.6628]], "relaxed_in": "r²SCAN+rVV10", "starting_structure": "a calculated one from the Alexandria database"}, "ground_state": {"method": "r²SCAN+rVV10", "program": "dft", "energy_above_hull_meV_per_atom": 110, "magnetic_order": "none"}, "notes_on_the_results": {"notes": ["The values aren't for the structure given, but for the one to which it relaxes again in r²SCAN without dispersion forces, where its volume is 2.5% larger.", "In μΩ cm, the resistivity is 1207 times the transport coupling, λ_tr, over the square of the plasma energy in eV, times 0.99 for how fully 300 K excites the phonons, and times 0.99 for the rest: the current favours the states that scatter least, and the bands change within kT of the Fermi level. The rise with temperature and the value at 77 K are by Ziman's formula, which at 77 K lay 10 to 80% above the full Boltzmann equation in our tests.", "The wire is a square one along c, the best of three directions at right angles, whose walls scatter every electron diffusely. Wires in other directions may differ: in our two tests on cubic metals, they gave up to 7% more in NiAl, and about twice as much in ReO₃.", "The mean free path isn't scaled to the converged plasma energy, and its convergence with the mesh for the Fermi surface wasn't checked. With an eighth of the points on the mesh for the Fermi surface, the resistivity comes out within 1%, and the wire's differs by under 1%. The full mesh's density of states is within 3% of the converged one. The phonons' own mesh wasn't refined. At q = (0.5, 0, 0) and q = (0.5, 0, 0.5) in the reciprocal axes of the cell that is given, where a distortion would double the primitive cell, the phonons are merely interpolated, so an instability there could be missed."]}, "run_times": {"this_property": ["r²SCAN single point (3 atoms, 135 k-points): 2 s on 4 vCPUs (Intel Xeon 6975P-C).", "r²SCAN relaxation (3 atoms, 525 k-points, 5 steps): 12 s on 4 vCPUs (Intel Xeon).", "r²SCAN relaxation (3 atoms, 2,916 k-points, 3 steps): 7 s on 16 vCPUs (AMD EPYC 9R45).", "r²SCAN DFPT electron–phonon coupling with its ground state, Boltzmann resistivity and Eliashberg equations (3 atoms, 486 k-points, 18-point q-mesh, 9,216-point fine k- and q-mesh): 20 min on 16 vCPUs (Intel Xeon).", "Together these used 5.3 vCPU-hours."]}}